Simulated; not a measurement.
{"formula": "RbNpMoO6", "space_group": "C2/m", "property": "band gap", "method": {"name": "HSE06, without phonons or spin–orbit coupling", "program": "dft", "known_error": "We have no test on such magnets, and in our tests on four magnetic dioxides of actinides HSE06 missed the measured gap by 0.3 eV on average."}, "notes": ["The least direct gap is taken within one spin.", "HSE06 with spin–orbit coupling isn't set up here for magnets.", "Spin–orbit coupling, which is left out, splits a partly filled f shell, and may change this gap markedly.", "Coordinates of k are in the reciprocal axes of the conventional cell.", "The remaining notes are on the crystal's structure and ground state.", "A partly filled 5f shell has several states in r²SCAN, and a calculation can end in one that is up to 0.1 eV per atom above the lowest, with another gap and another ranking of the magnetic orders. An order of the 5f electrons can distort a crystal far more here than it really does: in our tests it strained a cubic one by 3.5%.", "The ground state's moments on neptunium are the spins alone, without the orbital moments that spin–orbit coupling brings. The real moments on neptunium, and their order, may be quite different, or they may vanish.", "r²SCAN puts the filled 5f levels of neptunium too high and the empty ones too low, which can close a gap, and then makes its magnetic order unreliable.", "Without a U, r²SCAN can turn an insulating oxide or halide with moments into a metal.", "r²SCAN can give a metal moments that are too large, or that the real one lacks, and can choose the wrong order."], "caution": "Some of these results are doubtful; see the notes after them.", "structure": {"cell": {"a": 13.109, "b": 7.398, "c": 7.798, "beta": 126.15}, "sites": [["Rb", "4i", 0.4082, 0, 0.6486], ["Np", "2a", 0, 0, 0], ["Np", "2c", 0, 0, 0.5], ["Mo", "4e", 0.25, 0.25, 0], ["O", "4i", 0.0793, 0, 0.3538], ["O", "4i", 0.2926, 0, 0.0325], ["O", "8j", 0.1232, 0.2157, 0.7065], ["O", "8j", 0.1276, 0.2005, 0.0592]], "relaxed_in": "r²SCAN", "starting_structure": "a calculated one from the Alexandria database"}, "values": {"band_gap_eV": 0.31, "gap_type": "indirect, but nearly direct", "valence_top_at": "Γ", "conduction_bottom_at": "zone-boundary point k = (1, 0, −0.5)", "least_direct_gap_eV": 0.32, "least_direct_gap_at": "zone-boundary point k = (1, 0, −0.5)", "band_gap_with_spin_orbit_eV": null}, "ground_state": {"method": "r²SCAN", "program": "dft", "energy_above_hull_meV_per_atom": 100, "band_gap_eV": 0.0, "band_gap_with_spin_orbit_eV": 0.0, "magnetic_order": "ferromagnetic", "kind_of_order_is_decided_in_this_method": false}, "notes_on_the_results": {"notes": ["Both edges belong to the majority spin.", "HSE06 can hold up moments and open a false gap in a compound of a 4d or 5d metal that is really a metal, as many ruthenates and molybdates are.", "The remaining notes are on the crystal's structure and ground state.", "The crystal's relaxation moved far from the starting structure.", "The crystal's relaxation began in space group Imma with 18 atoms in the primitive cell, and didn't keep that symmetry.", "The magnetic order is undecided, since an order that lay near or below parallel spins in rougher runs has no final run on this structure.", "Spin–orbit coupling takes the ground state's density of states at the Fermi level from 0.13 to 0.15 per eV per atom."]}, "run_times": {"this_property": ["HSE06 single point with band energies, 2 runs (18 atoms, 60 k-points, spin-polarised): 36 min (bands at 5 k-points) and 50 min (bands at 9 k-points) on 16 vCPUs (Intel Xeon).", "HSE06 single point with band energies (18 atoms, 60 k-points, bands at 9 k-points, spin-polarised): 11 min on 32 vCPUs (Intel Xeon).", "PBEsol+U single point, 2 runs (18 atoms, 2×2×2 k-mesh, spin-polarised): 25 to 39 s each on 4 vCPUs (Intel Xeon).", "PBEsol+U search for the lowest filling of the orbitals (18 atoms, 2×2×2 k-mesh, spin-polarised, light settings): 5.9 min on 4 vCPUs (Intel Xeon).", "Together these used 29 vCPU-hours."]}}